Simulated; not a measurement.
{"formula": "ZnS", "space_group": "F-43m", "property": "point defect", "of": {"defect": "Fe on Zn's site"}, "method": {"name": "HSE06 supercell at one k-point, with the atoms relaxed from where r²SCAN left them after a search in PBEsol, and corrected for its size, with r²SCAN's changes of energy in a larger supercell of 128 atoms", "program": "VASP 6.6.1, with our DFT code for the band gap and the permittivities, and pydefect 0.10.1 for the correction", "known_error": "Twelve levels of V to Ni in five semiconductors, none an oxide or halide, lay 0.2 eV too near the valence band on average and up to 0.75; those tests had no larger supercell and no relaxation in the hybrid."}, "notes": ["Where Fe has a partly filled d or f shell, its levels are less sure, since its starting structures and spins are r²SCAN's, and a hybrid too can misplace such a shell.", "An electron that might trap itself beside it wasn't sought. Only the nearest neighbours are listed, so longer bonds may be left out.", "The remaining notes are on the crystal's structure and ground state.", "The gap in r²SCAN is typically 20 to 30% too narrow, by our tests."], "caution": "Some of these results are doubtful; see the notes after them.", "values": {"host_band_gap_eV": 3.37, "stable_charges": [1, 0, -1], "transition_levels": [{"charges": "+1/0", "above_valence_band_eV": 0.66, "below_conduction_band_eV": 2.71}, {"charges": "0/-1", "above_valence_band_eV": 3.22, "below_conduction_band_eV": 0.15}], "capture_of_a_carrier": {"charge_before": 1, "captures": "electron", "zero_phonon_line_eV": 2.71, "relaxation_energy_eV": 0.35, "mean_phonon_energy_meV": 38, "huang_rhys_factor": 9.2, "classical_barrier_to_nonradiative_capture_eV": 4.01, "emission_peak_if_radiative_eV": 2.37, "emission_width_at_300_K_eV": 0.34}}, "measured": ["Measured on ZnS (phase not stated): defect level above the valence band 1.75 eV (for Fe, single donor (0/+))."], "structure": {"cell": {"a": 5.39}, "sites": [["Zn", "4a", 0, 0, 0], ["S", "4c", 0.25, 0.25, 0.25]], "relaxed_in": "r²SCAN", "starting_structure": "a measured one from the Crystallography Open Database"}, "ground_state": {"method": "r²SCAN", "program": "our DFT code", "energy_above_hull_meV_per_atom": 0, "magnetic_order": "none"}, "notes_on_the_results": {"notes": ["Charges from +2 to −2 were calculated, in a supercell of 54 atoms whose images lie 11.4 Å apart. There, at one mean-value k-point, away from Γ, VASP relaxed 23 defect structures with PBEsol, and then, with r²SCAN, the best at each charge that the defect held. A relaxation stops, often at its first step in the second functional, once it is predicted to gain under 4 meV more in the first or 8 meV in the second, and that gain is counted. One that runs out of steps may have up to 50 meV left. The size correction (after Kumagai and Oba) uses a static permittivity of 8.5.", "VASP then relaxed the perfect cell and four of the defect's structures in HSE06, on the same lattice. The perfect cell's atoms hardly moved. The valence-band top is the perfect cell's highest level, moved by r²SCAN's step from its k-point to the true top, and the gap of 3.4 eV is HSE06's by our DFT code.", "With r²SCAN, VASP also relaxed the states that are stable or nearly so in a larger supercell, of 128 atoms whose images lie 15.2 Å apart, and corrected them likewise. That changed their energies by −0.02 eV at +1, −0.01 eV at 0 and −0.01 eV at −1. HSE06 wasn't run in that cell, and its energies at those charges are given the same changes.", "As the Fermi level rises through the gap, the defect's charge goes from +1 to 0, then −1. (+1/0) lies 0.66 eV above the valence-band top and 2.71 eV below the conduction-band bottom. (0/−1) lies 3.22 eV above the valence-band top and 0.15 eV below the conduction-band bottom.", "Counting from the valence-band top, the study from r²SCAN's energies, in the same gap, has (+1/0) at 1.09 eV; (0/−1) at 2.88 eV.", "At a charge of 0, with four unpaired electrons and 96% of the atoms' spin on one Fe, it has 4 S at 2.35 Å, where Zn had 4 S at 2.33 Å. At a charge of −1, with three unpaired electrons and 98% of the atoms' spin on one Fe, it has 4 S at 2.33 Å, where Zn had 4 S at 2.33 Å. At a charge of +1, with five unpaired electrons and 86% of the atoms' spin on one Fe, it has 4 S at 2.29 Å, where Zn had 4 S at 2.33 Å.", "The defect's own relaxation in HSE06 gained 0.01 eV at +2, 0.01 eV at +1, 0.00 eV at 0 and 0.01 eV at −1.", "At a charge of +1 the defect can capture an electron from the conduction-band bottom, which frees 2.71 eV. The atoms then move, by 1.3 amu^½ Å in mass-weighted distance, and give 0.35 eV to phonons, so the emission peaks at 2.37 eV. Of that relaxation, 0.13 eV is the correction for the cell's size, mostly for the ions' polarisation beyond it. The motion and its forces are only those within the cell. By the forces that set off that motion, the phonons' mean energy is 38 meV, and so the Huang–Rhys factor is 9.2. That makes the band 0.27 eV wide at half its height in the cold, and 0.34 eV at 300 K. The two states' parabolas cross 4.0 eV up, which is the classical barrier to capture without light. Any error in HSE06's gap passes into these energies. Stiff modes rule the phonons' mean energy, so the Huang–Rhys factor is a lower bound. This isn't the light of a transition within Fe's own d or f shells, which wasn't calculated. In our one test, HSE06 put the emission of C in GaN 0.6 eV too low.", "HSE06 often makes so wide a gap too narrow, by a few tenths of an eV or, in the widest, by over 2 eV, so levels may lie further from one edge or both than is given, and one just inside the true gap may be missed."]}, "run_times": {"this_property": ["Our DFT code, r²SCAN single point (2 atoms, 6×6×6 k-mesh): 4 s on 4 vCPUs (AMD EPYC).", "Our DFT code, HSE06 single point (2 atoms, 6×6×6 k-mesh): 4 s on 16 vCPUs (AMD EPYC).", "Our DFT code, r²SCAN single point with band energies (2 atoms, 432 k-points, bands at 4 k-points): 3 s on 4 vCPUs (AMD EPYC).", "Our DFT code, r²SCAN DFPT Γ-point phonons, permittivity and Born charges with their ground state (2 atoms, 7×7×7 k-mesh, 7×7×7 k-mesh for the density and further k-points of its own for the field's response): 7 s on 4 vCPUs (AMD EPYC).", "pydefect, finite-size charge corrections, 31 runs: 2 to 3 s each on 4 vCPUs, summing to 66 s.", "Its runs, timed or not, include those on the perfect crystal, and the semilocal search for the defect's structures."]}}